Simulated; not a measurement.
{"formula": "Na2HfGeSe4", "space_group": "P2/m", "property": "refractive index and optical absorption", "method": {"name": "r²SCAN by independent particles, moved to HSE06's gap, without excitons, local fields, phonons or spin–orbit coupling", "program": "dft", "known_error": "In our tests on 54 crystals with direct gaps over 1.2 eV, it missed the refractive index measured below the gap by 3% on average, while Abbe numbers were about a quarter too high, and absorption near the edge was often only half the measured."}, "notes": ["Coordinates of k are in the reciprocal axes of the conventional cell."], "caution": "Some of these results are doubtful; see the notes after them.", "structure": {"cell": {"a": 6.963, "b": 3.947, "c": 7.165, "beta": 107.78}, "sites": [["Na", "1a", 0, 0, 0], ["Na", "1e", 0.5, 0.5, 0], ["Hf", "1f", 0, 0.5, 0.5], ["Ge", "1g", 0.5, 0, 0.5], ["Se", "2m", 0.2304, 0, 0.7174], ["Se", "2n", 0.246, 0.5, 0.28]], "relaxed_in": "r²SCAN", "starting_structure": "a calculated one from the Alexandria database"}, "values": {"refractive_index_at_long_wavelengths": 2.96, "electronic_permittivity": 8.75, "refractive_index_at_589_nm": 3.86, "refractive_index_at_589_nm_by_polarisation": {"perpendicular to the ab plane": 2.78, "along b": 4.13, "along a": 4.48}, "birefringence_at_long_wavelengths": 0.646, "birefringence_at_589_nm": 1.697, "abbe_number": null, "onset_of_direct_absorption_at_1_per_μm_eV": 1.96, "onset_above_band_gap_eV": 1.03, "onset_of_direct_absorption_at_10_per_μm_eV": 2.21, "direct_absorption_at_589_nm_per_μm": 4.3, "efficiency_of_an_ideal_solar_cell_0.5_μm_thick_by_direct_absorption_percent": 11.3}, "ground_state": {"method": "r²SCAN", "program": "dft", "energy_above_hull_meV_per_atom": 43, "magnetic_order": "none"}, "notes_on_the_results": {"notes": ["Every transition is moved up by 0.37 eV, which makes the least direct gap 1.05 eV, as in HSE06. The band gap in HSE06 is 0.93 eV, and without phonons nothing is absorbed between the two.", "The transition across r²SCAN's least direct gap, at the zone-boundary point k = (0.5, 0, −0.5), is weak: its Kane energy 2|p|²/m is 0.02 eV, as a mean over polarisations. The first transition at that point whose mean Kane energy is 1 eV or more lies 1.44 eV higher.", "Direct absorption that is under 1 per μm, but can still matter in a thick piece, begins at the least direct gap of 1.05 eV.", "Some polarisation reaches 1 per μm at 1.93 eV, and at 2.41 eV all of them do, a spread of 0.48 eV. The first polarisation lies along b and the last perpendicular to the ab plane, 90° apart.", "Up to 8 eV, the mean ε₂, smoothed by 0.1 eV, has peaks of 14 at 2.6 eV and 11 at 5.0 eV.", "Light of 589 nm lies above the direct gap, so the index there is the real part of a complex one, which we haven't tested and which can change fast with the wavelength. The mean index rises by 0.6265 from 656 to 486 nm, for an Abbe number of 4.6, which doesn't count, since the crystal absorbs at or near those wavelengths.", "Sunlight (AM1.5G) offers 51.8 mA/cm² above the band gap of 0.93 eV, of which a film 500 nm thick on a mirror, with no reflection at its front, absorbs 19.9 by direct transitions. With only the radiative loss of a perfect absorber with that gap, a film's efficiency would be 11.3%.", "The onsets share the error of HSE06's gap. In our tests on 27 semiconductors to which it gave under 1 eV, HSE06 missed the measured gap by 0.2 eV on average.", "The remaining notes are on the crystal's structure and ground state.", "At its size, the gap in r²SCAN is typically 20 to 40% too narrow, by our tests, and can be under half the real one."]}, "run_times": {"this_property": ["HSE06 single point with band energies (8 atoms, 80 k-points, bands at 3 k-points): 11 s on 16 vCPUs (AMD EPYC).", "r²SCAN single point with independent-particle optics (8 atoms, 168 k-points, 84-point k-mesh for the optics, 102 bands, k·p interpolation between the k-points): 42 s on 4 vCPUs (AMD EPYC).", "r²SCAN single point with independent-particle optics (8 atoms, 168 k-points, 1 k-point for the optics, 18 empty bands): 19 s on 4 vCPUs (AMD EPYC).", "Together these used 7.0 vCPU-minutes."]}}